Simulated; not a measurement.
{"formula": "Cu2AlBSe4", "space_group": "I-4", "property": "point defect", "of": {"defect": "Al on B's site"}, "method": {"name": "HSE06 supercell at one k-point, with the atoms held where r²SCAN left them after a search in PBEsol, and corrected for its size", "program": "VASP 6.6.1, with our DFT code for the band gap and the permittivities, and pydefect 0.10.1 for the correction"}, "notes": ["An electron that might trap itself beside it wasn't sought. Only the nearest neighbours are listed, so longer bonds may be left out.", "The remaining notes are on the crystal's structure and ground state.", "r²SCAN puts Cu's and Ag's filled d levels too high, so such a compound's gap is typically 0.6 to 1.1 eV too narrow, and can close."], "caution": "Some of these results are doubtful; see the notes after them.", "structure": {"cell": {"a": 5.424, "c": 10.442}, "sites": [["Cu", "2a", 0, 0, 0], ["Cu", "2c", 0, 0.5, 0.25], ["Al", "2b", 0, 0, 0.5], ["B", "2d", 0, 0.5, 0.75], ["Se", "8g", 0.222, 0.2754, 0.8645]], "relaxed_in": "r²SCAN", "starting_structure": "a calculated one from the Open Quantum Materials Database"}, "values": {"host_band_gap_eV": 2.64, "stable_charges": [0], "transition_levels": []}, "ground_state": {"method": "r²SCAN", "program": "our DFT code", "energy_above_hull_meV_per_atom": 35, "magnetic_order": "none"}, "notes_on_the_results": {"notes": ["Charges from +2 to −2 were calculated, in a supercell of 48 atoms whose images lie 10.0 Å apart. There, at one mean-value k-point, away from Γ, VASP relaxed 17 defect structures with PBEsol, and then, with r²SCAN, the best at each charge that the defect held. A relaxation stops, often at its first step in the second functional, once it is predicted to gain under 4 meV more in the first or 8 meV in the second, and that gain is counted. One that runs out of steps may have up to 50 meV left. The size correction (after Kumagai and Oba) uses a static permittivity of 9.5.", "VASP then ran HSE06 on two of the defect's structures and on the perfect cell, with the atoms held. Those are the states that were stable in r²SCAN or might become so, and the hybrid hasn't tested any other charge. The valence-band top is the perfect cell's highest level, moved by r²SCAN's step from its k-point to the true top, and the gap of 2.6 eV is HSE06's by our DFT code.", "The defect is neutral at every Fermi level, with no level found in the gap. No positive state was found to be stable in the gap. No negative state was found to be stable in the gap (though the crossing (0/−2) lies only 0.30 eV inside the conduction band).", "Counting from the valence-band top, the study from r²SCAN's energies, in the same gap, has no level in the gap.", "At a charge of 0, it has 4 Se at 2.36 Å, where B had 4 Se at 2.09 Å.", "HSE06 often makes so wide a gap too narrow, by a few tenths of an eV or, in the widest, by over 2 eV, so levels may lie further from one edge or both than is given, and one just inside the true gap may be missed."], "on_the_method": {"known_error": "This sort of defect wasn't checked systematically, but donors' levels deeper than 0.1 eV were 0.3 eV from measured ones on average, and anion vacancies' 0.5 eV."}}, "run_times": {"this_property": ["Our DFT code, r²SCAN single point (8 atoms, 75 k-points): 7 s on 4 vCPUs (AMD EPYC).", "Our DFT code, HSE06 single point with band energies (8 atoms, 75 k-points, bands at 3 k-points): 53 s on 16 vCPUs (AMD EPYC).", "Our DFT code, r²SCAN single point with band energies (8 atoms, 128 k-points, bands at 4 k-points): 8 s on 4 vCPUs (AMD EPYC).", "Our DFT code, r²SCAN DFPT Γ-point phonons, permittivity and Born charges with their ground state (8 atoms, 5×5×5 k-mesh, further k-points of its own for the field's response): 35 s on 16 vCPUs (AMD EPYC).", "pydefect, finite-size charge corrections, 15 runs: 2 s each on 4 vCPUs (AMD EPYC), summing to 30 s.", "Its runs, timed or not, include those on the perfect crystal, and the semilocal search for the defect's structures."]}}